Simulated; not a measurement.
{"formula": "TlNBr", "space_group": "P2_1/c", "property": "relaxed structure and formation energy", "method": {"name": "r²SCAN+rVV10", "program": "our DFT code", "known_error": "On layered crystals in our tests, it missed measured formation enthalpies by 0.08 eV per atom and volumes by 1.9% on average. Its competing phases and elements may have used any of our builds. Put on one zero, their energies agreed within 0.13 meV per atom in nine of ten, but about one magnetic run in fifty ended in another state."}, "notes": ["The values with spin–orbit coupling rest on a further run, with no atom moved. All the others leave it out. In our tests on six compounds, our DFT code and VASP differed by 0.01 eV per atom on average in the coupling's effect on the formation energy.", "The hull is built from a list of measured and predicted phases of these elements, in the same method. Most of those were relaxed by a learned potential and then loosely by DFT, which in a few left the potential's cell as it was.", "Without spin–orbit coupling, which lowers free atoms of Tl, Pb, Bi and Po, the cohesive energy is too high.", "The formation energy is relative to hcp Tl, N₂ molecules and solid Br₂.", "Our list of phases has no other structure of this formula, so none was compared.", "Without spin–orbit coupling, the gap in r²SCAN+rVV10 of a halide of Tl or Pb is typically about 10% too narrow.", "With spin–orbit coupling a gap in r²SCAN+rVV10 is usually too narrow, so it needn't be nearer the real one than the gap without."], "caution": "Some of these results are doubtful; see the notes after them.", "values": {"formation_energy_eV_per_atom": -0.592, "energy_above_hull_meV_per_atom": 60, "cohesive_energy_eV_per_atom": 3.47, "band_gap_eV": 3.21, "gap_is_direct": false, "least_direct_gap_eV": 3.24, "density_g_per_cm3": 5.03, "volume_Å3_per_atom": 32.84, "magnetic_order": "none", "formation_energy_with_spin_orbit_eV_per_atom": -0.537, "band_gap_with_spin_orbit_eV": 2.99, "least_direct_gap_with_spin_orbit_eV": 3.06, "dimensions_of_bonding": 2, "is_polar": false, "nearest_neighbours_Å": {"N–N": 1.09, "Tl–Br": 3.07}, "neighbours": {"Tl": "5 Br at 3.07 to 3.28 Å", "N": "1 N at 1.09 Å", "Br": "5 Tl at 3.07 to 3.28 Å"}, "shortest_distances_of_other_pairs_Å": {"Tl–N": 3.63}, "lowest_mixture_of_other_formulas": [{"formula": "TlBr", "space_group": "Pm-3m", "share_of_atoms": 0.667, "formation_energy_eV_per_atom": -0.954, "structure_is_from": "the Materials Project"}, {"formula": "N2", "space_group": "P4_2/mnm", "share_of_atoms": 0.333, "formation_energy_eV_per_atom": -0.047, "structure_is_from": "the Materials Project"}], "energy_above_that_mixture_meV_per_atom": 60}, "structure": {"cell": {"a": 9.826, "b": 4.48, "c": 9.258, "beta": 75.24}, "sites": [["Tl", "4e", 0.1895, 0.2508, 0.3242], ["N", "4e", 0.5056, 0.0486, 0.9446], ["Br", "4e", 0.1338, 0.7479, 0.0888]], "relaxed_in": "r²SCAN+rVV10", "before_relaxation": {"source": "a calculated one from the Alexandria database", "space_group": "P2_1/c", "cell": {"a": 11.103, "b": 4.744, "c": 9.482, "beta": 92.14}, "sites": [["Tl", "4e", 0.1482, 0.2484, 0.3814], ["N", "4e", 0.4708, 0.0787, 0.9717], ["Br", "4e", 0.1368, 0.7499, 0.1314]]}}, "notes_on_the_results": {"notes": ["DFT reaches this structure both by itself and after a learned potential has taken the relaxation's first steps. No distortion of lower symmetry was looked for, except any that an order of spins or orbitals brings, so the crystal may be unstable against one.", "The crystal's relaxation moved far from the starting structure.", "Through its 5 Br, Tl shares edges with 8 Tl, and corners with 4 Tl (Tl–Br–Tl 161°). That count leaves out N.", "The strongest bonds, judged by their lengths, form layers and separate N₂ groups, and the shortest contact between those is N–Br at 3.60 Å.", "No moments survive from a start with parallel spins.", "The band gap is indirect, from a point near k = (0.25, 0, −0.08) to a point near k = (0.39, 0, 0.2). At their nearest, the two edges' k-points lie 0.20 Å⁻¹ apart. The least direct gap lies at a point near k = (0.5, 0, 0.14). Here k is in the reciprocal axes of the conventional cell."]}, "run_times": {"relaxation_and_ground_state": ["The learned potential PET-MAD, first guess at the structure, which DFT may not use (12 atoms): 13 s on 4 vCPUs (Intel Xeon).", "Our DFT code, r²SCAN+rVV10 single point, 3 runs (12 atoms): from 10 s (18 k-points) to 21 s (24 k-points, spin-polarised) on 4 vCPUs (Intel Xeon), summing to 44 s.", "Our DFT code, r²SCAN+rVV10 relaxation, 4 runs (12 atoms): from 6 s (18 k-points, 2 steps) to 14 s (24 k-points, 10 steps) on 16 vCPUs, summing to 37 s.", "Our DFT code, r²SCAN+rVV10 single point with band energies, 3 runs (12 atoms, 30 k-points): from 4 s (bands at 87 k-points) to 11 s (bands at 69 k-points) on 16 vCPUs, summing to 21 s.", "Our DFT code, r²SCAN+rVV10 single point with band energies (12 atoms, 30 k-points, bands at 7 k-points): 9 s on 4 vCPUs (Intel Xeon).", "Our DFT code, r²SCAN+rVV10+SOC single point with band energies, 2 runs (12 atoms, 18 k-points): 13 s (bands at 17 k-points) and 20 s (with a search for the band edges over many further k-points) on 16 vCPUs (Intel Xeon).", "Together these used 29 vCPU-minutes."]}}